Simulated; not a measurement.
{"formula": "Pt4Zn3Al", "space_group": "I4/mmm", "property": "surface energy and work function", "of": {"face": "(1 0 1)", "terminations": ["half a plane of Pt, with Zn at 0.47 Å and Pt at 0.94 Å beneath it as cut", "half a plane of Pt, with Zn at 0.49 Å, Pt at 0.99 Å and Al at 1.46 Å beneath it as cut"]}, "method": {"name": "r²SCAN on a slab", "program": "dft", "known_error": "In our r²SCAN tests, work functions were 0.2 eV too low on average and up to 0.7 (37 faces of 16 crystals), and five elements' mean surface energies within 21% of measurement; compounds' are untested."}, "notes": ["The surface stress is rough: in our test on one face of a metal, it went from 0.8 to 1.9 N/m with the mesh and the thickness.", "The cut leaves half of one plane on each side, and a face that ends in a whole plane can have very different values.", "The slab's two sides differ, so its energy and stress are their means, and any pair of numbers is in the order of the terminations.", "The slab is bare and stoichiometric. A learned potential (PET-OMat) chose its cut and starting positions, from which r²SCAN relaxed it, with its middle held. A reconstruction may have been missed, and no other thickness was tried.", "The values leave out spin–orbit coupling."], "values": {"mean_surface_energy_J_per_m2": 1.84, "work_function_eV": [4.76, 4.82], "mean_tensile_surface_stress_averaged_over_directions_N_per_m": 2.7, "outer_atoms_move_out_from_slab_middle_A": [{"Pt": -0.32}, {"Pt": -0.32}]}, "structure": {"cell": {"a": 4.025, "c": 14.002}, "sites": [["Pt", "8g", 0, 0.5, 0.1222], ["Zn", "2a", 0, 0, 0], ["Zn", "4e", 0, 0, 0.2484], ["Al", "2b", 0, 0, 0.5]], "relaxed_in": "r²SCAN", "starting_structure": "a calculated one from the Alexandria database", "slab": {"atoms": 48, "thickness_A": 11.6, "surface_cell": {"a": 7.56, "b": 8.05, "gamma": 74.6}}}, "ground_state": {"method": "r²SCAN", "program": "dft", "energy_above_hull_meV_per_atom": 2, "magnetic_order": "none"}, "notes_on_the_results": {"notes": ["The cut breaks 27.3 Pt–Zn (2.64 to 2.71 Å), 13.6 Pt–Pt (2.85 Å), 6.8 Pt–Al (2.64 Å), 6.8 Zn–Al (2.85 Å) and 6.8 Zn–Zn (2.85 Å) bonds per nm², for the two new faces together.", "Another cut of this face gives 1.85 J/m², as the mean of its two sides.", "Another cut of this face gives 1.81 J/m², as the mean of its two sides.", "Another cut of this face gives 1.86 J/m²."]}, "run_times": {"this_property": ["The learned potential PET-OMat, first guess at the structure, which DFT may not use (8 atoms): 7 s on 4 vCPUs (Intel Xeon).", "The learned potential PET-OMat, screening and relaxations of candidate slabs, 3 runs (at most 112 atoms): from 27 s (1 face) to 3.1 min (14 faces) on 16 vCPUs, summing to 4.1 min.", "r²SCAN relaxation in a fixed cell (40 atoms, 28 k-points, cell with vacuum, 5 steps): 5 s on one H100 GPU.", "r²SCAN relaxation in a fixed cell, 5 runs (cell with vacuum): from 34 s (24 atoms, 45 k-points, 5 steps) to 4.6 min (48 atoms, 25 k-points, 6 steps) on 16 vCPUs, summing to 8.0 min.", "r²SCAN single point, 7 runs: from 56 s (24 atoms, 112 k-points, cell with vacuum) to 3.6 min (48 atoms, 56 k-points, cell with vacuum) on 16 vCPUs, summing to 14 min.", "r²SCAN single point, 3 runs: from 1.8 min (8 atoms, 1,800 k-points) to 2.8 min (16 atoms, 10×10×10 k-mesh) on 4 vCPUs (Intel Xeon), summing to 6.9 min.", "Together these used 7.4 vCPU-hours and 5 s of an H100.", "These runs were for 6 cuts of its faces together."]}}